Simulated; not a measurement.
{"formula": "Hf3Cu2Ga4", "space_group": "C2/m", "property": "relaxed structure and formation energy", "method": {"name": "r²SCAN", "program": "dft", "known_error": "On alloys and other crystals with few anions or none in our tests, it missed measured formation enthalpies by 0.05 eV per atom and volumes by 1.5% on average. Its competing phases and elements may have used any of our builds. Put on one zero, their energies agreed within 0.13 meV per atom in nine of ten, but about one magnetic run in fifty ended in another state."}, "notes": ["The values with spin–orbit coupling rest on a further run, with no atom moved. All the others leave it out.", "The hull is built from a list of measured and predicted phases of these elements, in the same method. Most of those were relaxed by a learned potential and then loosely by DFT, which in a few left the potential's cell as it was.", "In our tests the cohesive energies of 22 transition metals missed by 0.4 eV per atom on average, and a compound carries its elements' errors in proportion.", "The states at the Fermi level are averaged over about 0.1 eV.", "A label such as Hf1 counts that element's sites, in the structure's order.", "The formation energy is relative to hcp Hf, fcc Cu and α-Ga."], "structure": {"cell": {"a": 9.673, "b": 4.205, "c": 7.933, "beta": 114.88}, "sites": [["Hf", "2a", 0, 0, 0], ["Hf", "4i", 0.343, 0, 0.3265], ["Cu", "4i", 0.3667, 0, 0.6984], ["Ga", "4i", 0.072, 0, 0.397], ["Ga", "4i", 0.2855, 0, 0.9423]], "relaxed_in": "r²SCAN", "before_relaxation": {"source": "a calculated one from the Alexandria database", "space_group": "C2/m", "cell": {"a": 9.725, "b": 4.27, "c": 8.016, "beta": 115.82}, "sites": [["Hf", "2a", 0, 0, 0], ["Hf", "4i", 0.3399, 0, 0.3283], ["Cu", "4i", 0.3741, 0, 0.7053], ["Ga", "4i", 0.0683, 0, 0.3941], ["Ga", "4i", 0.2862, 0, 0.9434]]}}, "values": {"formation_energy_eV_per_atom": -0.468, "energy_above_hull_meV_per_atom": 13, "cohesive_energy_eV_per_atom": 4.72, "band_gap_eV": 0.0, "states_at_fermi_level_per_eV_per_atom": 0.37, "unenhanced_sommerfeld_coefficient_mJ_per_K2_per_mol_of_atoms": 0.88, "density_g_per_cm3": 10.68, "volume_Å3_per_atom": 16.26, "magnetic_order": "none", "formation_energy_with_spin_orbit_eV_per_atom": -0.467, "band_gap_with_spin_orbit_eV": 0.0, "states_at_fermi_level_with_spin_orbit_per_eV_per_atom": 0.38, "dimensions_of_bonding": 3, "is_polar": false, "nearest_neighbours_Å": {"Cu–Ga": 2.37, "Hf–Ga": 2.85}, "neighbours": {"Hf1": "8 Ga (4 at 2.85, 2 at 2.93 and 2 at 2.98 Å), 4 Cu at 3.04 Å and 2 Hf at 3.24 Å", "Hf2": "8 Ga at 2.86 to 2.93 Å, 4 Cu (1 at 2.86, 2 at 2.87 and 1 at 2.90 Å) and 2 Hf at 3.12 and 3.24 Å", "Cu": "4 Ga (1 at 2.37, 2 at 2.39 and 1 at 2.85 Å) and 6 Hf at 2.86 to 3.04 Å", "Ga1": "3 Cu (2 at 2.39 and 1 at 2.85 Å), 1 Ga at 2.55 Å and 6 Hf (3 at 2.90 and 3 at 2.93 Å)", "Ga2": "1 Cu at 2.37 Å, 2 Ga at 2.50 Å and 6 Hf at 2.85 to 2.98 Å"}, "shortest_distances_of_other_pairs_Å": {"Cu–Cu": 3.67}, "lowest_mixture_of_other_formulas": [{"formula": "Hf2CuGa3", "space_group": "Cm", "share_of_atoms": 0.667, "formation_energy_eV_per_atom": -0.489, "structure_is_from": "the Materials Project"}, {"formula": "HfCuGa", "space_group": "P6_3mc", "share_of_atoms": 0.333, "formation_energy_eV_per_atom": -0.467, "structure_is_from": "Alexandria"}], "energy_above_that_mixture_meV_per_atom": 13}, "notes_on_the_results": {"notes": ["DFT reaches this structure both by itself and after a learned potential has taken the relaxation's first steps. No distortion of lower symmetry was looked for, except any that an order of spins or orbitals brings, so the crystal may be unstable against one.", "Another structure of this formula, one from the Materials Project in space group Cm, lies 6 meV per atom above the crystal.", "No lower state came from starting with parallel spins."]}, "run_times": {"relaxation_and_ground_state": ["The learned potential PET-MAD, first guess at the structure, which DFT may not use (9 atoms): 11 s on 4 vCPUs (AMD EPYC).", "r²SCAN single point, 3 runs (9 atoms): from 17 s (72 k-points, spin-polarised) to 19 s (240 k-points, light settings) on 4 vCPUs (Intel Xeon), summing to 55 s.", "r²SCAN single point, 3 runs (9 atoms): from 7 s (240 k-points, spin-polarised, light settings) to 26 s (675 k-points) on 16 vCPUs, summing to 43 s.", "r²SCAN relaxation, 3 runs (9 atoms): from 8 s (108 k-points, 7 steps) to 23 s (675 k-points, 6 steps) on 16 vCPUs, summing to 53 s.", "r²SCAN single point with band energies (9 atoms, 288 k-points, bands at 432 k-points): 30 s on 16 vCPUs (Intel Xeon).", "r²SCAN single point with density of states (9 atoms, 144 k-points, 1,152-point k-mesh for the density of states): 9 s on 16 vCPUs (AMD EPYC).", "r²SCAN+SOC single point with density of states (9 atoms, 144 k-points, 1,152-point k-mesh for the density of states): 42 s on 16 vCPUs (AMD EPYC).", "Together these used 52 vCPU-minutes."]}}